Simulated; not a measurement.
{"formula": "LaScNi2P2", "space_group": "P-3m1", "property": "band gap", "method": {"name": "HSE06, without phonons or spin–orbit coupling", "program": "dft", "known_error": "In our tests HSE06 closed several narrow gaps, of up to 0.3 eV, and an optical one of 0.75 eV. A zero can also be false where the real crystal has a lower symmetry."}, "values": {"band_gap_eV": 0.0}, "structure": {"cell": {"a": 3.905, "c": 7.602}, "sites": [["La", "1a", 0, 0, 0], ["Sc", "1b", 0, 0, 0.5], ["Ni", "2d", "1/3", "2/3", 0.2813], ["P", "2d", "1/3", "2/3", 0.7218]], "relaxed_in": "r²SCAN", "starting_structure": "a calculated one from the Alexandria database"}, "ground_state": {"method": "r²SCAN", "program": "dft", "energy_above_hull_meV_per_atom": 22, "band_gap_eV": 0.0, "magnetic_order": "none"}, "run_times": {"this_property": ["HSE06 single point with band energies (6 atoms, 196 k-points, bands at 5 k-points): 23 s on 16 vCPUs (AMD EPYC)."]}}